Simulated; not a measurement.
{"formula": "Ba5SiO4Br6", "space_group": "C2/c", "property": "surface energy and band edges", "of": {"face": "(1 2 -1)", "termination": "Si, with BaOBr2 at 0.11 Å beneath it as cut"}, "method": {"name": "r²SCAN+rVV10 on a slab, with HSE06 for the band edges that are marked so", "program": "dft", "known_error": "In our tests on ten faces, ionisation energies were on average 0.4 eV off in HSE06 and 0.8 in r²SCAN, and up to 1.1 and 1.7 too low (MgO), and seven faces' affinities 0.3 and 0.4 eV off on average, and up to 0.9 and 1.2; the surface energy is untested."}, "notes": ["The band edges are the crystal's own, and leave out the face's states in the gap.", "The cut breaks 11.9 Ba–Br (3.15 to 3.74 Å), 2.6 Ba–O (2.63 to 2.90 Å) and 0.7 Si–O (1.65 Å) bonds per nm², for the two new faces together.", "The slab is bare and stoichiometric. A learned potential (PET-OMat) chose its cut and starting positions, from which r²SCAN+rVV10 relaxed it, with its middle held. A reconstruction may have been missed.", "The remaining notes are on the crystal's structure and ground state.", "The gap in r²SCAN+rVV10 is typically 20 to 30% too narrow, by our tests."], "caution": "Some of these results are doubtful; see the notes after them.", "values": {"surface_energy_J_per_m2": 0.62, "ionisation_energy_eV": 5.74, "electron_affinity_eV": 0.66, "ionisation_energy_hse06_eV": 6.24, "electron_affinity_hse06_eV": 0.45, "gap_at_face_eV": 3.74, "filled_surface_states_above_valence_top_eV": 0.59, "empty_surface_states_below_conduction_bottom_eV": 0.75, "tensile_surface_stress_averaged_over_directions_N_per_m": 0.1, "outer_atoms_move_out_from_slab_middle_A": {"Si": -0.76}}, "structure": {"cell": {"a": 9.69, "b": 15.154, "c": 12.073, "beta": 105.18}, "sites": [["Ba", "4e", 0, 0.7095, 0.25], ["Ba", "8f", 0.0501, 0.122, 0.4839], ["Ba", "8f", 0.1598, 0.4242, 0.1349], ["Si", "4e", 0, 0.9251, 0.25], ["O", "8f", 0.0773, 0.0195, 0.8658], ["O", "8f", 0.1185, 0.1402, 0.7158], ["Br", "4c", 0.25, 0.25, 0], ["Br", "4e", 0, 0.2564, 0.25], ["Br", "8f", 0.134, 0.3496, 0.5507], ["Br", "8f", 0.1879, 0.4678, 0.8675]], "relaxed_in": "r²SCAN+rVV10", "starting_structure": "a calculated one from the Materials Project", "slab": {"atoms": 192, "thickness_A": 16.9, "surface_cell": {"a": 13.36, "b": 23.03, "gamma": 80.3}}}, "ground_state": {"method": "r²SCAN+rVV10", "program": "dft", "energy_above_hull_meV_per_atom": 0, "magnetic_order": "none"}, "notes_on_the_results": {"notes": ["The lowest of the face's empty states lies only 1.41 eV under the vacuum level, and so may reach well outside the face.", "The face's states suggest that broken Si–O bonds are left dangling, and a face that rebonds can have a far lower energy and other band edges.", "Another cut of this face, which the learned potential puts about as low or lower, wasn't calculated to the end or failed a check."]}, "run_times": {"this_property": ["The learned potential PET-OMat, first guess at the structure, which DFT may not use (32 atoms): 13 s on 4 vCPUs (AMD EPYC).", "The learned potential PET-OMat, screening and relaxations of candidate slabs, 3 runs (at most 128 atoms): from 2.5 min (1 face) to 16 min (15 faces) on 16 vCPUs (Intel Xeon), summing to 22 min.", "r²SCAN+rVV10 single point, 18 runs: from 16 s (32 atoms, 24 k-points) to 12 min (32 atoms, 345 k-points) on 16 vCPUs, summing to 44 min.", "r²SCAN+rVV10 single point (192 atoms, 15 k-points, cell with vacuum): 8.2 min on 32 vCPUs (AMD EPYC).", "r²SCAN+rVV10 relaxation in a fixed cell, 6 runs (2 k-points, cell with vacuum): from 48 s (64 atoms, 8 steps) to 4.8 min (192 atoms, 7 steps) on 16 vCPUs, summing to 13 min.", "r²SCAN+rVV10 single point with band energies, 4 runs: from 11 s (32 atoms, 12 k-points, bands at 1 k-point) to 17 min (192 atoms, 4 k-points, bands at 14 k-points, cell with vacuum) on 16 vCPUs, summing to 29 min.", "r²SCAN+rVV10 single point with band energies (32 atoms, 8 k-points, bands at 1 k-point): 33 s on 4 vCPUs (Intel Xeon).", "HSE06 single point with band energies (32 atoms, 8 k-points, bands at 1 k-point): 25 s on 32 vCPUs (AMD EPYC).", "HSE06 single point, 3 runs (cell with vacuum): from 85 s (64 atoms, 2 k-points) to 2.8 min (128 atoms, 1 k-point) on 16 vCPUs (AMD EPYC), summing to 6.8 min.", "Together these used 36 vCPU-hours.", "These runs were for 5 cuts of its faces together."]}}